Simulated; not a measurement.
{"film": "amorphous In₂O₃", "defect": "one added H", "method": "Plane-wave PAW DFT in VASP 6.6.1, with the potentials In_d, Ga_d_GW, Zn, O and H, at 450 eV, in a periodic amorphous cell of about 72 metal atoms, made self-consistent at the one k-point (¼, ¼, ¼). Each run begins with a rough one in PBEsol, which in a charged cell gives a BRMIX warning, as it starts from neutral atoms. Every run is a single point at a structure that r²SCAN relaxed in our DFT code, in a cell that a learned potential had quenched. A defect's structure is a minimum from a search about one site. It needn't be the lowest there, nor its charge the stable one. The cell has one defect for about 100 O, and a uniform background cancels any charge. Its O are matched to the perfect film's by the least movement, which also names any vacant site, and a distance from the defect is from the nearest of that site and its H. r²SCAN and LAK are meta-GGAs, and HSE06 is a screened hybrid. A quadrupole coupling, as NMR sees it, is C_Q = eQV_zz/h, where V_zz is the largest principal value in size of the electric field gradient at the nucleus, with the atoms at rest and no spin. η is that tensor's asymmetry, from 0 to 1, and near 1 the sign of C_Q means little. Q is 2.85783 for ²H, −25.58 for ¹⁷O, 772 for ¹¹⁵In, 107 for ⁷¹Ga and 122 for ⁶⁷Zn, in mb (Pyykkö, Mol. Phys. 116, 1328, 2018), the last good to 8%. The cores are frozen, so their polarisation is left out. The atoms described are any H, any hydroxyl's O, the nearest metal to any H on metal and, where electrons are trapped, the nearby metal or pair of metals whose spheres gain most s electrons in r²SCAN. Beside an H, those must also match the metals that hold the electrons in our DFT code. If that leaves no O or no metal, the most changed one is added, which is that within 4 Å whose 1s level the defect moves most, up or down. In, Ga and Zn count as bonded to O within 2.65, 2.35 and 2.5 Å, and to H within 2.45, 2.2 and 2.25, and H to O within 1.3.", "film's_making": "The film is modelled by 7 cubic, periodic and stoichiometric cells of 180 atoms, with no surface and no hydrogen of their own. A learned potential cooled each from a melt, at 30 K/ps from 1,900 to 700 K, at no pressure. Most compositions were cooled more slowly, but those like this one then tend to crystallise. 5 more of this film's cells were dropped for beginning to crystallise. r²SCAN relaxed the cells to zero pressure, though a cube keeps a shear stress of about 1 GPa, and aged them: it put a vacancy (neutral, and +2) or a proton at each O, or a hydride beside each metal atom, relaxed, undid that and relaxed again, and kept any form that was over 0.04 eV lower with no O–O or metal–metal bond. A wider search can still find lower ones. A sputtered or ALD film isn't made so, and its structure may differ.", "known_errors": "Against PySCF's r²SCAN with all electrons in 11 small molecules, the gradients at In, Ga and Zn were on average 10 to 12% too small with the usual potentials, and 2 to 4% with semicore ones, which free the next s and p shells. With either they were about 4% too small at O, and 3% too large at H. In four cells of amorphous InGaZnO₄, semicore potentials raised In's by 10%, Ga's by 9% and Zn's by 4%. No value here is corrected for that. In five defects' cells with the usual potentials, a cutoff of 600 eV or four k-points moved an element's in r²SCAN by under 1% on average. No larger cell was tried, and no second code has repeated a film.", "lab_check": "Against seven measured couplings of Zn, Ga and O in crystalline oxides and hydroxides, r²SCAN's median miss was 20%, which misses our bar of 15%, LAK's 20% and HSE06's 18%. r²SCAN's were 20 to 26% too small at three Ga, 43% at the one Zn, and up to 17% too large at three O. With semicore potentials, which we tried afterwards, its median miss was 18%. We found none at In or H, or in a film.", "series": "Quadrupole couplings: added H atoms in amorphous In₂O₃", "cell": {"name": "cell 3, site 75", "atoms_with_no_defect": "In72 O108", "side_Å": 13.46, "film's_density_g/cm³": 6.77}, "charge": "−1", "hydrogen_is": "a hydroxyl", "atoms_within_4_Å_of_the_defect_or_described_below,_by_their_numbers_in_this_cell,_xyz_in_Å": "H 180: 0.00 0.00 0.00; O 75: 0.52 0.56 -0.63; O 72: -1.12 -1.01 0.88; In 50: -1.01 2.32 -0.76; In 16: 2.69 0.25 0.13; In 6: 0.49 -0.30 -2.73; O 117: 2.05 -1.96 0.21; In 33: 0.15 -2.77 0.61; O 149: 1.95 0.46 2.05; O 116: -1.09 2.31 1.34; In 64: -3.00 -0.79 0.01; O 110: -2.80 1.08 -1.21; In 11: 0.56 1.88 2.68; In 44: -1.29 -1.35 2.97; O 173: -0.57 0.45 3.74; O 151: -1.01 0.87 -3.57; O 114: 1.97 1.13 -3.08; O 174: 0.43 3.35 -1.87; In 47: -1.35 -2.45 -2.67; O 143: 0.89 -2.25 3.07; O 138: -0.88 -3.75 -0.96", "about_this_form": ["A wider search in r²SCAN has since found a lower form at this site and charge.", "In r²SCAN this form's highest filled level lies over the conduction edge or within 0.3 eV of it, so in a larger cell the band may take its electrons.", "Its H is bonded as at charge +1, and metals nearby trap the two further electrons. Except in Ga-rich films with no In, such forms nearly always lie over their site's form at +1 in HSE06, even with the Fermi level at the conduction edge.", "The film doesn't go back once this defect is undone, so its changes include a lasting rearrangement."], "nuclei": [{"nucleus": "²H of atom 180", "is": "a hydroxyl's H", "neighbours_(and_how_many_O_each_metal_has)": "nearest O at 0.993 and 1.74 Å; its O has In at 2.27 Å (4 O), In at 2.32 Å (5 O), In at 2.34 Å (5 O)", "C_Q_MHz": {"r²SCAN": 0.212, "LAK": 0.21, "HSE06": 0.213}, "η": {"r²SCAN": 0.04, "LAK": 0.04, "HSE06": 0.04}}, {"nucleus": "¹⁷O of atom 75", "is": "a hydroxyl's O", "neighbours_(and_how_many_O_each_metal_has)": "In at 2.27 Å (4 O), In at 2.32 Å (5 O), In at 2.34 Å (5 O); H at 0.993 Å", "from_the_defect_Å": 0.99, "in_the_perfect_film": "In at 2.15 Å (5 O), In at 2.23 Å (5 O), In at 2.24 Å (6 O), In at 2.24 Å (5 O)", "moved_from_there_Å": 0.86, "in_the_perfect_film_in_r²SCAN": {"C_Q_MHz": -2.14, "η": 0.55}, "C_Q_MHz": {"r²SCAN": -3.92, "LAK": -4.26, "HSE06": -3.95}, "η": {"r²SCAN": 0.56, "LAK": 0.5, "HSE06": 0.63}}, {"nucleus": "¹¹⁵In of atom 47", "is": "a metal with a share of the trapped electrons", "neighbours": "O at 2.10, 2.18, 2.19 and 2.25 Å; nearest metal In at 2.83 Å", "from_the_defect_Å": 3.87, "in_the_perfect_film": "O at 2.06, 2.08, 2.08, 2.17 and 2.22 Å; nearest metal In at 3.00 Å", "moved_from_there_Å": 0.18, "s_electrons_gained_in_r²SCAN": 0.11, "in_the_perfect_film_in_r²SCAN": {"C_Q_MHz": 328, "η": 0.43}, "C_Q_MHz": {"r²SCAN": -190, "LAK": -209, "HSE06": -207}, "η": {"r²SCAN": 0.83, "LAK": 0.72, "HSE06": 0.79}}, {"nucleus": "¹¹⁵In of atom 6", "is": "a metal with a share of the trapped electrons", "neighbours": "O at 2.08, 2.09, 2.27 and 2.31 Å; nearest metal In at 2.83 Å", "from_the_defect_Å": 2.79, "in_the_perfect_film": "O at 2.02, 2.11, 2.15, 2.16 and 2.29 Å; nearest metal In at 3.15 Å", "moved_from_there_Å": 0.91, "s_electrons_gained_in_r²SCAN": 0.09, "in_the_perfect_film_in_r²SCAN": {"C_Q_MHz": 307, "η": 0.8}, "C_Q_MHz": {"r²SCAN": 311, "LAK": 319, "HSE06": 332}, "η": {"r²SCAN": 0.79, "LAK": 0.86, "HSE06": 0.8}}], "other_atoms_within_4_Å": {"columns": "the atom (and its neighbours), its distance from the defect in Å, C_Q in MHz in the perfect film in r²SCAN, the same here in r²SCAN, LAK and HSE06, and η here in r²SCAN", "rows": ["O 72 (In3, was In4) 1.74 -3.02 4.43 4.20 4.61 0.47", "In 50 (5 O, was 4 O) 2.64 -207 186 183 195 0.91", "In 16 (5 O, was 6 O) 2.71 -268 357 353 375 0.71", "O 117 (In4) 2.84 -2.50 -2.05 1.96 -2.18 0.93", "In 33 (6 O) 2.84 -215 -186 -185 -196 0.40", "O 149 (In3) 2.86 4.79 6.06 5.66 6.37 0.30", "O 116 (In3) 2.88 4.82 5.37 5.03 5.66 0.15", "In 64 (5 O) 3.10 97 -81 -80 -86 0.59", "O 110 (In4) 3.24 -1.67 -1.68 -1.65 -1.72 0.43", "In 11 (6 O, was 5 O) 3.32 314 -188 -186 -199 0.78", "In 44 (6 O) 3.51 135 203 201 212 0.57", "O 173 (In3) 3.81 3.98 4.67 4.34 4.93 0.06", "O 151 (In3) 3.81 5.12 3.31 2.93 3.57 0.32", "O 114 (In3) 3.83 1.33 4.68 4.28 4.96 0.45", "O 174 (In3, was In4) 3.86 -3.82 4.96 4.59 5.26 0.32", "O 143 (In4) 3.91 -2.52 -1.29 -1.26 -1.33 0.08", "O 138 (In4, was In3) 3.97 4.24 1.37 1.25 1.54 0.79"]}, "run_times": ["r²SCAN ground state, with core levels and field gradients, in VASP, 2 runs (180 to 181 atoms): 461 to 675 s each on 16 vCPUs (Intel Xeon).", "LAK ground state, with core levels and field gradients, in VASP (181 atoms): 719 s on 16 vCPUs (AMD EPYC).", "HSE06 ground state, with core levels and field gradients, in VASP (181 atoms): 3,661 s on 16 vCPUs (AMD EPYC)."]}